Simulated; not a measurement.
{"formula": "V2O3", "space_group": "P-1", "property": "magnetic ordering temperature, exchange couplings and magnons", "method": {"name": "r²SCAN+U (U = 1 eV on V) fit to collinear orders' energies, with a classical Monte Carlo", "program": "The DFT code and UppASD 6.0.2", "known_error": "On oxides and fluorides with a U it was mostly too low, and came within a quarter of the measured ordering temperature for 7 of 9 in our first test but only 1 of 11 in a second, where it gave 0.1 to 2 times the measured one, and it was far too high for a ferromagnetic iodide."}, "notes": ["The couplings are from the energies of collinear orders, with the relaxed crystal held. 22 runs were made, in cells of up to 40 atoms. The k-meshes have 48 to 90 points.", "The magnons are from linear spin-wave theory without anisotropy.", "The Curie–Weiss temperature is much rougher than an ordering temperature, and can have the wrong sign where couplings compete.", "A coupling's neighbours are the number of such pairs that an atom of its first site has, on average.", "With the same couplings, quantum spins S would have mean-field and Curie–Weiss temperatures (S + 1)/S times as large as these classical ones.", "With a U the couplings and magnons may still be too strong. Classical spins order too low, which can hide that in the temperature.", "An element's sites are numbered as they come in the structure.", "The remaining notes are on the crystal's structure and ground state.", "In our tests on oxides, the gap in r²SCAN with a U missed measured ones by 0.5 eV on average, and was about as often too wide as too narrow.", "r²SCAN+U can choose the wrong magnetic order, or give one to a crystal that really has none.", "With a U, an order of the d orbitals can distort a crystal far more than it really does."], "caution": "Some of these results are doubtful; see the notes after them.", "values": {"neel_temperature_K": 115, "mean_field_temperature_K": 193, "curie_weiss_temperature_K": 13, "model_keeps_the_order": true, "magnon_bandwidth_meV": 72, "fastest_magnon_speed_km_per_s": 6.8, "slowest_magnon_speed_km_per_s": 1.3, "mean_spins_with_what_they_induce_μB": {"V1": 2.0, "V2": 2.0, "V3": 2.0}, "chief_couplings": [{"pair": "V1–V3", "distance_Å": 2.72, "neighbours": 2, "spins": "parallel", "J_meV": 10.1}, {"pair": "V1–V3", "distance_Å": 3.58, "neighbours": 2, "spins": "opposed", "J_meV": 5.4}, {"pair": "V1–V3", "distance_Å": 3.58, "neighbours": 2, "spins": "opposed", "J_meV": -2.7}, {"pair": "V1–V3", "distance_Å": 3.58, "neighbours": 2, "spins": "parallel", "J_meV": 2.2}, {"pair": "V2–V3", "distance_Å": 2.94, "neighbours": 2, "spins": "parallel", "J_meV": 9.2}, {"pair": "V2–V3", "distance_Å": 2.96, "neighbours": 2, "spins": "opposed", "J_meV": -7.3}, {"pair": "V2–V3", "distance_Å": 2.99, "neighbours": 2, "spins": "opposed", "J_meV": -9.1}, {"pair": "V3–V3", "distance_Å": 2.99, "neighbours": 1, "spins": "parallel", "J_meV": 6.4}, {"pair": "V3–V3", "distance_Å": 3.02, "neighbours": 1, "spins": "opposed", "J_meV": -5.8}, {"pair": "V3–V3", "distance_Å": 3.06, "neighbours": 1, "spins": "opposed", "J_meV": -6.3}, {"pair": "V1–V2", "distance_Å": 3.8, "neighbours": 2, "spins": "opposed", "J_meV": -1.7}]}, "measured": ["Measured on V2O3 (phase not stated): Curie-Weiss temperature -600 K (metallic phase above 168 K, magnetic susceptibility).", "Measured on V2O3 (R-3c): Curie-Weiss temperature -600 K (powder, metallic state, below 400 K).", "Measured on V2O3 (R-3c): Curie-Weiss temperature -600 K (fit above the metal-insulator transition).", "Measured on V2O3 (R-3c): Néel temperature 170 K (coincides with metal-to-insulator transition, pure, 1 atm).", "Measured on V2O3 (R-3c): Néel temperature 170 K (approximate, coincides with metal-semiconductor transition)."], "structure": {"cell": {"a": 5.074, "b": 5.084, "c": 5.579, "alpha": 90.75, "beta": 116.88, "gamma": 119.15}, "sites": [["V", "1a", 0, 0, 0], ["V", "1g", 0, 0.5, 0.5], ["V", "2i", 0.3848, 0.1937, 0.5726], ["O", "2i", 0.1048, 0.8895, 0.7237], ["O", "2i", 0.1737, 0.7894, 0.275], ["O", "2i", 0.4922, 0.6044, 0.7204]], "relaxed_in": "r²SCAN+U (U = 1 eV on V)", "starting_structure": "a calculated one from the Alexandria database"}, "ground_state": {"method": "r²SCAN+U", "program": "dft", "energy_above_hull_meV_per_atom": 62, "magnetic_order": "antiferromagnetic"}, "notes_on_the_results": {"notes": ["They are fitted to E = −Σ J e·e over pairs of unit vectors, so a positive J favours parallel spins. There are 16 couplings, out to 5.0 Å, which take in those of longer bonds. Of the couplings, 5 are too small to tell from none, and taken as none. The fit misses the energies by 1.3 meV per spin, where those energies span 36 meV per spin. So large a misfit could hide weak couplings that matter, so the results are rough.", "All of one atom's couplings add up to: V1 +22.4, V2 +54.5, V3 +53.6 meV. In such a sum each counts as positive where it favours this order. In the model, parallel spins lie 21 meV per spin above this order, with the structure held.", "In the model this order is stable against every small turn, so no spiral, canting or other order lies lower.", "The remaining notes are on the crystal's structure and ground state.", "The crystal's relaxation began in space group R-3 with 10 atoms in the primitive cell, and didn't keep that symmetry.", "The crystal lies 62 meV per atom above another structure of this formula, a measured one (COD 1532125) in space group C2/c.", "Against the structure on which the magnetic orders were first compared, the lowest one's relaxation strains the crystal by up to 1.1% and shifts atoms by up to 0.05 Å."]}, "run_times": {"this_property": ["r²SCAN+U single point, 22 runs (spin-polarised): from 10 s (20 atoms, 90 k-points) to 57 s (40 atoms, 54 k-points) on 16 vCPUs (AMD EPYC), summing to 10 min.", "UppASD, classical Heisenberg Monte Carlo temperature scan with the model's ground state and spin waves (8 spins and 38 couplings per cell, supercells of some thousands of spins): 24 s on 16 vCPUs (AMD EPYC).", "Together these used 2.9 vCPU-hours."]}}